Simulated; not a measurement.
{"formula": "U2V2O11", "space_group": "P2_1/c", "property": "elastic stiffness", "method": {"name": "r²SCAN, from the stresses under strains of about 1% with the atoms relaxed, at 0 K", "program": "dft", "known_error": "In our tests of r²SCAN on semiconductors and insulators without moments, the bulk modulus was typically 6% from the measured one (167 crystals), and the shear modulus 4%, mostly too high (57)."}, "notes": ["The constants are the independent ones, in Voigt's notation, with x along a and y in the plane of a and b.", "The first three moduli are a polycrystal's, as Hill's means of Reuss's and Voigt's bounds, and they give the sound speeds and the Debye temperature. The hydrostatic bulk modulus is a single crystal's, in the limit of zero pressure. The minimum conductivity is Cahill's estimate of what vibrations alone would carry in the same solid fully disordered, at high temperature, and isn't the crystal's.", "An elastically stable crystal can still have unstable vibrations.", "The values leave out spin–orbit coupling.", "The remaining notes are on the crystal's structure and ground state.", "Where empty 5f levels set the gap, that in r²SCAN can be far narrower than a hybrid functional's, and we haven't tested it against measurement.", "With spin–orbit coupling a gap in r²SCAN is usually too narrow, so it needn't be nearer the real one than the gap without."], "caution": "Some of these results are doubtful; see the notes after them.", "values": {"bulk_modulus_GPa": 40.9, "shear_modulus_GPa": 21.3, "young_modulus_GPa": 54.5, "poisson_ratio": 0.28, "elastically_stable": true, "elastic_constants_GPa": {"C11": 25.1, "C12": 30.4, "C13": 37.8, "C22": 175, "C23": 58.2, "C33": 114, "C44": 28.2, "C55": 35.5, "C66": 18.9, "C15": -13.9, "C25": -2.9, "C35": -44.1, "C46": 2.6}, "density_g_per_cm3": 5.18, "hydrostatic_bulk_modulus_GPa": 18.9, "bulk_modulus_bounds_GPa": [18.9, 63.0], "shear_modulus_bounds_GPa": [13.6, 29.0], "universal_anisotropy_index": 8.0, "bulk_over_shear_modulus": 1.92, "young_moduli_along_x_y_z_GPa": [11.7, 116, 33.7], "linear_compressibilities_along_x_y_z_per_TPa": [55.4, -3.98, 1.34], "longitudinal_sound_speed_km_per_s": 3.66, "transverse_sound_speed_km_per_s": 2.03, "mean_sound_speed_km_per_s": 2.26, "debye_temperature_K": 266, "minimum_lattice_thermal_conductivity_W_per_m_K": 0.67}, "measured": ["Measured on U2V2O11 (monoclinic): density 5.6 g/cm³ (experimental density).", "Measured on U2V2O11 (monoclinic): density 5.54 g/cm³ (X-ray density)."], "structure": {"cell": {"a": 5.798, "b": 13.143, "c": 7.309, "beta": 119.81}, "sites": [["U", "4e", 0.3362, 0.1767, 0.6704], ["V", "4e", 0.2939, 0.0717, 0.1485], ["O", "2a", 0, 0, 0], ["O", "4e", -0.0043, 0.1478, 0.5498], ["O", "4e", 0.2881, 0.153, 0.3273], ["O", "4e", 0.3335, 0.1578, 0.9926], ["O", "4e", 0.3181, 0.6968, 0.7023], ["O", "4e", 0.4487, 0.0081, 0.7357]], "relaxed_in": "r²SCAN", "starting_structure": "a calculated one from the Materials Project"}, "ground_state": {"method": "r²SCAN", "program": "dft", "energy_above_hull_meV_per_atom": 12, "magnetic_order": "none"}, "notes_on_the_results": {"notes": ["The crystal is so anisotropic that its polycrystal's moduli are only a rough guide."]}, "run_times": {"this_property": ["r²SCAN relaxation in a fixed cell for the elastic constants, 5 runs (30 atoms, 40 k-points): from 5.2 min (7 steps) to 12 min (8 steps) on 4 vCPUs, summing to 35 min.", "r²SCAN relaxation in a fixed cell for the elastic constants, 3 runs (30 atoms, 40 k-points): from 48 s (2 steps) to 87 s (7 steps) on 16 vCPUs, summing to 3.3 min.", "r²SCAN relaxation in a fixed cell for the elastic constants (30 atoms, 40 k-points, 7 steps): 18 s on one H100 GPU.", "Together these used 3.2 vCPU-hours and 18 s of an H100."]}}